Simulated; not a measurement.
{"formula": "CaAg2Au", "space_group": "Cmcm", "property": "optical response and colour of a metal", "method": {"name": "r²SCAN", "program": "dft", "known_error": "In our tests on 21 metals, its reflectance near 633 nm missed the measured one by 4 percentage points in the median, but by 19 to 28 in copper, TiN and AuAl₂, and in an earlier test by 38 in VN."}, "notes": ["The spectrum is that of independent particles, without local fields or spin–orbit coupling. The free electrons' damping isn't calculated, but taken as 0.1 eV. The transitions between bands are smeared by 0.1 eV, and their lifetimes, which would smooth peaks and dips, are left out.", "A reflectance is a flat surface's at normal incidence, and the colour is that of its mirror reflection in daylight. They and ε are means over polarisations. The film is free-standing and has that mean ε, and the sunlight is AM1.5G. The sphere is far smaller than the wavelength, and a value for a range is a mean over photon energy.", "r²SCAN puts the filled d bands of Ag and Au too high, so any transitions from them begin too low, in a true metal by some tenths of an eV.", "The lowest plasmon is taken as the first energy at which ε₁ rises through zero with an ε₂ under 2, or under 5 if that zero is sharp. The strongest peak of energy loss can lie far higher."], "values": {"unscreened_plasma_energy_of_free_electrons_eV": 4.77, "least_unscreened_plasma_energy_over_polarisations_eV": 3.57, "polarisation_of_plasmon_and_onset": "along c", "lowest_plasmon_eV": 7.88, "interband_onset_eV": null, "reflectance_percent": {"450 nm": 69, "550 nm": 69, "633 nm": 68, "650 nm": 69}, "permittivity_at_633_nm": {"ε1": -11, "ε2": 15}, "interband_ε2": {"0.5 eV": 52, "0.75 eV": 53, "1 eV": 32, "1.25 eV": 33, "1.5 eV": 26, "2 eV": 14, "3 eV": 3.8, "5 eV": 4.4}, "plasmonic_quality_−ε1/ε2_at_633_nm": 0.78, "colour_CIELAB": {"L*": 86, "a*": -1, "b*": 0, "C*": 1}, "sunlight_absorbed_by_an_opaque_piece_percent": 30, "daylight_through_a_10_nm_film_percent": 31, "width_of_hyperbolic_range_eV": 0.0, "absorption_of_a_small_sphere_in_water_um2_per_um3": {"400 to 700 nm": 29, "700 to 1350 nm": 3.9}, "mean_interband_ε2_from_800_to_2500_nm": 40}, "structure": {"cell": {"a": 4.467, "b": 10.227, "c": 7.526}, "sites": [["Ca", "4c", 0, 0.0742, 0.25], ["Ag", "8f", 0, 0.3716, 0.0589], ["Au", "4c", 0, 0.7806, 0.25]], "relaxed_in": "r²SCAN", "starting_structure": "a calculated one from the Alexandria database"}, "ground_state": {"method": "r²SCAN", "program": "dft", "energy_above_hull_meV_per_atom": 43, "magnetic_order": "none"}, "notes_on_the_results": {"notes": ["The free electrons' plasma energy is 4.77 eV (4.5 along a, 3.6 along b and 5.9 along c). The plasmon is given for light polarised along c, where the crystal conducts best. With the transitions between bands, the lowest plasmon lies at 7.88 eV, where that polarisation's ε₁ rises through zero and ε₂, with the free electrons' part, is 1.2. By axis, the lowest plasmons are: 7.95 eV (a zero at 1.03 eV is too damped) along a, none under 8 eV (a zero at 0.48 eV is too damped) along b and 7.88 eV along c.", "Up to 8 eV, the mean ε₂ of the transitions between bands has local peaks of 64 at 0.6 eV and 4.5 at 4.8 eV. For light polarised along c, the ε₂ of the transitions between bands is already over 1 at 0.3 eV, the lowest energy that is looked at, so no onset is given. A clear window, in which it stays under 1 just above the plasmon, is looked for only where the plasmon lies under 5 eV.", "At 633 nm, by axis, ε is −12 + 19i along a, −8.4 + 15i along b and −14 + 9.9i along c. Depending on the polarisation, it reflects 67% along a, 63% along b and 76% along c, a contrast of 13 points.", "Between 0.5 and 5 eV, a small sphere of it in water absorbs with its most prominent peak at 3.21 eV, where its cross-section for each volume is 103 μm² per μm³ and ε is −3.3 + 2.8i for the polarisation that absorbs most. The sphere's plasmon needs ε₁ near −3.5 and a small ε₂.", "From 3.85 eV to 5.66 eV, ε₁ is negative for one polarisation and positive for another, and that is the widest of several such stretches. But to count as hyperbolic it has to be larger in size than ε₂ in both, and no such range is 0.05 eV wide. Within that stretch it comes nearest at 4.84 eV, where ε is −1.1 + 4.4i along a, 1.2 + 5.0i along b and −0.41 + 4.1i along c."]}, "run_times": {"this_property": ["r²SCAN single point with independent-particle optics (8 atoms, 400 k-points, 200-point k-mesh for the optics, 129 bands, k·p interpolation between the k-points): 1.8 min on 4 vCPUs (Intel Xeon)."]}}